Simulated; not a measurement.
{"formula": "La3Mg2Zn", "space_group": "P4/mmm", "property": "relaxed structure and formation energy", "method": {"name": "r²SCAN", "program": "dft", "known_error": "On alloys and other crystals with few anions or none in our tests, it missed measured formation enthalpies by 0.05 eV per atom and volumes by 1.5% on average. Its competing phases and elements may have used any of our builds. Put on one zero, their energies agreed within 0.13 meV per atom in nine of ten, but about one magnetic run in fifty ended in another state."}, "notes": ["A learned potential took the relaxation's first steps, and DFT finished it. No distortion of lower symmetry was looked for, except any that an order of spins or orbitals brings, so the crystal may be unstable against one.", "The hull is built from a list of measured and predicted phases of these elements, in the same method. Most of those were relaxed by a learned potential and then loosely by DFT, which in a few left the potential's cell as it was.", "The states at the Fermi level are averaged over about 0.1 eV.", "A label such as La1 counts that element's sites, in the structure's order.", "The formation energy is relative to double hcp La, hcp Mg and hcp Zn.", "Our list of phases has no other structure of this formula, so none was compared."], "values": {"formation_energy_eV_per_atom": -0.193, "energy_above_hull_meV_per_atom": 3, "cohesive_energy_eV_per_atom": 2.97, "band_gap_eV": 0.0, "states_at_fermi_level_per_eV_per_atom": 0.97, "unenhanced_sommerfeld_coefficient_mJ_per_K2_per_mol_of_atoms": 2.29, "density_g_per_cm3": 4.94, "volume_Å3_per_atom": 29.71, "magnetic_order": "none", "dimensions_of_bonding": 3, "is_polar": false, "nearest_neighbours_Å": {"La–Zn": 3.23, "La–Mg": 3.43}, "neighbours": {"La1": "8 Mg at 3.43 Å and 4 La at 3.87 Å", "La2": "4 Zn at 3.23 Å, 5 La (1 at 3.44 and 4 at 3.87 Å) and 4 Mg at 3.49 Å", "Mg": "8 La (4 at 3.43 and 4 at 3.49 Å)", "Zn": "8 La at 3.23 Å [cube]"}, "shortest_distances_of_other_pairs_Å": {"Mg–Mg": 3.87, "Zn–Zn": 3.87, "Mg–Zn": 3.89}, "lowest_mixture_of_other_formulas": [{"formula": "LaMg2", "space_group": "Fd-3m", "share_of_atoms": 0.5, "formation_energy_eV_per_atom": -0.15, "structure_is_from": "the Materials Project"}, {"formula": "La2Zn", "space_group": "I4/mmm", "share_of_atoms": 0.5, "formation_energy_eV_per_atom": -0.242, "structure_is_by_analogy": true}], "energy_above_that_mixture_meV_per_atom": 3}, "structure": {"cell": {"a": 3.867, "c": 11.924}, "sites": [["La", "1a", 0, 0, 0], ["La", "2g", 0, 0, 0.3557], ["Mg", "2h", 0.5, 0.5, 0.1739], ["Zn", "1d", 0.5, 0.5, 0.5]], "relaxed_in": "r²SCAN", "before_relaxation": {"source": "a calculated one from the Alexandria database", "space_group": "P4/mmm", "cell": {"a": 3.877, "c": 11.801}, "sites": [["La", "1a", 0, 0, 0], ["La", "2g", 0, 0, 0.3525], ["Mg", "2h", 0.5, 0.5, 0.1723], ["Zn", "1d", 0.5, 0.5, 0.5]]}}, "notes_on_the_results": {"notes": ["The relaxed crystal is itself among the listed phases, one from Alexandria.", "No lower state came from starting with parallel or opposed spins."]}, "run_times": {"relaxation_and_ground_state": ["The learned potential PET-MAD, first guess at the structure, which DFT may not use (6 atoms): 16 s on 4 vCPUs (AMD EPYC).", "r²SCAN single point, 12 runs: from 7 s (6 atoms, 256 k-points, light settings) to 29 s (12 atoms, 128 k-points, spin-polarised, light settings) on 4 vCPUs (AMD EPYC), summing to 3.9 min.", "r²SCAN single point, 2 runs (12 atoms, 128 k-points, spin-polarised, light settings): 11 to 12 s each on 16 vCPUs (AMD EPYC).", "r²SCAN relaxation (6 atoms, 200 k-points, 5 steps): 18 s on 4 vCPUs (AMD EPYC).", "r²SCAN single point with band energies (6 atoms, 256 k-points, bands at 126 k-points): 14 s on 4 vCPUs (AMD EPYC).", "Together these used 25 vCPU-minutes."]}}